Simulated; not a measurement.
{"formula": "BaTe2O6", "space_group": "Cmcm", "property": "phonon spectrum", "method": {"name": "harmonic phonons by finite displacements in r²SCAN", "program": "The DFT code for the forces and phonopy 4.13 for the interpolation, with our own scripts for the force constants and sums", "known_error": "In our tests of r²SCAN on insulators without moments, the highest optical frequency at Γ, without any longitudinal shift, was typically 1.3% from the measured one (91 crystals) and the entropy at 298 K 1.2% (62), with nine in ten within about 6 and 4%, but one soft polar mode was 30% too low."}, "notes": ["The force constants are from frozen waves at 6 distinct wavevectors, on a superlattice that is at least 11 Å across.", "The LO–TO splitting is from Born charges and ε∞ found by perturbation theory with r²SCAN.", "The optical frequencies at Γ are without the shift of the longitudinal modes.", "The sums over the modes are given whether or not the crystal survives to each temperature, and leave out anharmonicity and thermal expansion.", "An instability between the calculated wavevectors could be missed, as could a weak one to a uniform strain.", "The Debye temperature is that of a Debye spectrum with the same mean frequency, and can lie far from the usual one, which rests on the sound waves.", "The dispersion's lines are in the reciprocal axes of the conventional cell, and run from Γ up to the wave that doubles the primitive cell. A point with * is interpolated, which is least sure for the lowest branches, and can make a real mode imaginary. At ζ = 0 the longitudinal modes have their shift for that direction.", "Wavevectors q are in the reciprocal axes of the conventional cell. After ≡ comes the shortest equivalent one.", "The values leave out spin–orbit coupling.", "The remaining notes are on the crystal's structure and ground state.", "The gap in r²SCAN is typically 20 to 30% too narrow, by our tests."], "structure": {"cell": {"a": 5.598, "b": 12.87, "c": 7.363}, "sites": [["Ba", "4c", 0, 0.2796, 0.25], ["Te", "4a", 0, 0, 0], ["Te", "4c", 0, 0.5852, 0.25], ["O", "4c", 0, 0.7272, 0.25], ["O", "4c", 0, 0.953, 0.25], ["O", "16h", 0.2362, 0.1051, 0.0449]], "relaxed_in": "r²SCAN", "starting_structure": "a calculated one from the Materials Project"}, "values": {"has_imaginary_modes": false, "highest_frequency_cm-1": 801, "optical_frequencies_at_gamma_cm-1": [46, 55, 60, 64, 74, 78, 102, 103, 122, 129, 142, 143, 155, 156, 159, 185, 222, 237, 252, 254, 267, 281, 288, 289, 290, 304, 320, 326, 369, 384, 397, 416, 418, 418, 418, 424, 437, 508, 532, 582, 584, 607, 615, 617, 635, 683, 690, 731, 791, 795, 800], "highest_longitudinal_frequency_at_gamma_cm-1": 801, "frequencies_at_zone_boundary_cm-1": {"q = (1, 0, 0) ≡ (0, 1, 0)": [29, 35, 40, 44, 50, 70, 75, 77, 90, 97, 115, 117, 134, 139, 140, 158, 158, 159, 179, 223, 239, 244, 257, 264, 276, 292, 292, 292, 303, 320, 324, 369, 386, 399, 415, 418, 419, 423, 426, 444, 512, 554, 580, 580, 605, 616, 620, 637, 701, 709, 731, 792, 799, 801], "q = (1/2, 1/2, 0)": [46, 49, 66, 66, 67, 77, 79, 100, 105, 114, 125, 126, 133, 141, 145, 158, 160, 173, 173, 212, 224, 258, 260, 263, 270, 273, 290, 302, 315, 327, 350, 366, 369, 377, 416, 427, 451, 462, 470, 474, 487, 514, 594, 608, 624, 635, 639, 648, 680, 701, 734, 788, 795, 796], "q = (1, 0, 1/2) ≡ (0, 1, 1/2)": [48, 48, 49, 49, 66, 66, 81, 81, 95, 95, 113, 113, 133, 133, 162, 162, 169, 169, 204, 204, 237, 237, 269, 269, 286, 286, 311, 311, 322, 322, 354, 354, 355, 355, 401, 401, 424, 424, 481, 481, 526, 526, 580, 580, 618, 618, 640, 640, 678, 678, 782, 782, 798, 798], "q = (1/2, 1/2, 1/2)": [50, 50, 59, 59, 75, 75, 84, 84, 107, 107, 129, 129, 141, 141, 147, 147, 170, 170, 176, 176, 237, 237, 248, 248, 290, 290, 300, 300, 323, 323, 365, 365, 383, 383, 398, 398, 448, 448, 476, 476, 484, 484, 610, 610, 626, 626, 655, 655, 662, 662, 782, 782, 792, 792], "q = (0, 0, 1/2)": [51, 51, 52, 52, 62, 62, 73, 73, 91, 91, 117, 117, 129, 129, 163, 163, 175, 175, 205, 205, 235, 235, 274, 274, 284, 284, 313, 313, 321, 321, 354, 354, 358, 358, 412, 412, 424, 424, 482, 482, 534, 534, 583, 583, 616, 616, 639, 639, 680, 680, 792, 792, 797, 797]}, "dispersion_cm-1": {"(ζ, 0, 0)": {"ζ = 0": [0, 0, 0, 46, 55, 60, 74, 77, 78, 102, 103, 122, 129, 142, 143, 155, 156, 185, 200, 222, 237, 252, 254, 267, 281, 288, 290, 304, 319, 326, 367, 384, 397, 416, 418, 418, 418, 424, 437, 469, 508, 532, 582, 584, 607, 617, 635, 683, 690, 712, 731, 791, 795, 800], "ζ = 1/2*": [47, 49, 64, 66, 68, 76, 82, 100, 105, 114, 126, 128, 130, 141, 145, 159, 160, 172, 174, 212, 224, 258, 261, 264, 270, 273, 290, 302, 317, 325, 350, 366, 369, 377, 414, 429, 450, 462, 473, 476, 483, 514, 594, 608, 624, 634, 639, 650, 675, 705, 734, 788, 795, 796], "ζ = 1": [29, 35, 40, 44, 50, 70, 75, 77, 90, 97, 115, 117, 134, 139, 140, 158, 158, 159, 179, 223, 239, 244, 257, 264, 276, 292, 292, 292, 303, 320, 324, 369, 386, 399, 415, 418, 419, 423, 426, 444, 512, 554, 580, 580, 605, 616, 620, 637, 701, 709, 731, 792, 799, 801]}, "(0, ζ, 0)": {"ζ = 0": [0, 0, 0, 46, 55, 60, 64, 74, 78, 103, 122, 129, 142, 143, 145, 155, 156, 159, 185, 222, 237, 252, 254, 267, 281, 288, 289, 290, 304, 320, 326, 369, 384, 403, 416, 418, 418, 424, 429, 437, 508, 565, 582, 584, 607, 615, 617, 635, 690, 718, 731, 791, 800, 801], "ζ = 1/2*": [16, 23, 43, 50, 53, 54, 66, 76, 80, 100, 120, 131, 134, 140, 142, 157, 157, 159, 182, 223, 239, 248, 255, 266, 275, 291, 291, 292, 303, 322, 325, 369, 385, 401, 415, 418, 419, 421, 428, 441, 510, 560, 581, 582, 606, 616, 619, 636, 695, 715, 731, 792, 799, 801], "ζ = 1": [29, 35, 40, 44, 50, 70, 75, 77, 90, 97, 115, 117, 134, 139, 140, 158, 158, 159, 179, 223, 239, 244, 257, 264, 276, 292, 292, 292, 303, 320, 324, 369, 386, 399, 415, 418, 419, 423, 426, 444, 512, 554, 580, 580, 605, 616, 620, 637, 701, 709, 731, 792, 799, 801]}, "(0, 0, ζ)": {"ζ = 0": [0, 0, 0, 55, 60, 64, 64, 74, 78, 102, 106, 122, 129, 142, 143, 155, 159, 164, 185, 222, 237, 252, 267, 281, 281, 288, 289, 304, 320, 326, 345, 369, 384, 397, 416, 418, 418, 418, 424, 508, 532, 538, 582, 584, 607, 615, 617, 665, 683, 690, 785, 791, 795, 800], "ζ = 1/4*": [25, 34, 55, 58, 59, 66, 71, 76, 77, 98, 110, 120, 123, 139, 148, 159, 166, 177, 185, 227, 236, 237, 269, 279, 281, 288, 296, 311, 321, 324, 347, 361, 371, 383, 411, 416, 421, 421, 451, 502, 532, 537, 583, 584, 615, 616, 617, 661, 682, 683, 788, 793, 794, 800], "ζ = 1/2": [51, 51, 52, 52, 62, 62, 73, 73, 91, 91, 117, 117, 129, 129, 163, 163, 175, 175, 205, 205, 235, 235, 274, 274, 284, 284, 313, 313, 321, 321, 354, 354, 358, 358, 412, 412, 424, 424, 482, 482, 534, 534, 583, 583, 616, 616, 639, 639, 680, 680, 792, 792, 797, 797]}}, "density_of_states": {"bin_width_cm-1": 50, "percent_of_modes": [4, 12, 12, 7, 5, 9, 7, 7, 7, 5, 2, 3, 7, 5, 1, 7, 0]}, "mean_frequency_cm-1": 341, "mean_frequency_by_element_cm-1": {"Ba": 71, "Te": 219, "O": 427}, "debye_temperature_of_the_mean_frequency_K": 654, "widest_gap_cm-1": 15, "branch_groups": [{"branches": 42, "range_cm-1": [0, 565], "kinetic_energy_percent": {"O": 59, "Te": 27, "Ba": 14}}, {"branches": 8, "range_cm-1": [580, 718], "kinetic_energy_percent": {"O": 94}}, {"branches": 4, "range_cm-1": [731, 801], "kinetic_energy_percent": {"O": 94}}], "zero_point_energy_meV_per_atom": 63.4, "vibrational_free_energy_meV_per_atom": {"50 K": 63, "100 K": 60, "200 K": 48, "298 K": 28, "600 K": -69, "1000 K": -254}, "vibrational_entropy_J_per_K_mol_atoms": {"50 K": 2.7, "100 K": 7.4, "200 K": 16.0, "298 K": 23.0, "600 K": 38.0, "1000 K": 50.2}, "isochoric_heat_capacity_J_per_K_mol_atoms": {"50 K": 4.6, "100 K": 9.3, "200 K": 15.7, "298 K": 19.3, "600 K": 23.1, "1000 K": 24.3}, "isochoric_specific_heat_at_298_K_J_per_g_K": 0.355, "mean_on_site_force_constant_N_per_m": {"Ba": 52, "Te": 559, "O": 212}, "rms_displacement_along_one_axis_at_298_K_Å": {"Ba": 0.122, "Te": 0.07, "O": 0.102}, "rms_displacement_along_one_axis_at_0_K_Å": {"Ba": 0.044, "Te": 0.031, "O": 0.06}, "rms_displacement_by_axis_at_298_K_Å": {"Ba": {"a": 0.121, "b": 0.102, "c": 0.14}, "Te": {"a": 0.067, "b": 0.076, "c": 0.066}, "O": {"a": 0.108, "b": 0.097, "c": 0.101}}}, "ground_state": {"method": "r²SCAN", "program": "dft", "energy_above_hull_meV_per_atom": 0, "magnetic_order": "none"}, "notes_on_the_results": {"notes": ["The zone's boundary is listed only where a wave doubles the cell. The softest mode there has 60% of its kinetic energy on Te, 23% on O and 16% on Ba, and moves the atoms mostly along a. O moves furthest."]}, "run_times": {"this_property": ["r²SCAN single point, 19 runs (18 atoms, 64 k-points): 24 to 34 s each on 4 vCPUs (AMD EPYC), summing to 9.4 min.", "r²SCAN single point, 56 runs (36 atoms, 32 k-points): 16 to 26 s each on 16 vCPUs (AMD EPYC), summing to 20 min.", "r²SCAN DFPT permittivity and Born charges with their ground state (18 atoms, 72 k-points, further k-points of its own for the field's response): 17 s on 16 vCPUs (AMD EPYC).", "phonopy, phonon spectrum and thermal properties from given force constants (18 atoms): 4 s on 4 vCPUs (AMD EPYC).", "phonopy, phonon density of states from given force constants (18 atoms): 2 s on 4 vCPUs (AMD EPYC).", "phonopy, phonon dispersion from given force constants (18 atoms): 2 s on 4 vCPUs (AMD EPYC).", "Together these used 6.0 vCPU-hours."]}}